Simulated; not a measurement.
{"formula": "Y2Rh3Pt", "space_group": "R-3m", "property": "surface energy and work function", "of": {"face": "(0 0 0 1)", "terminations": ["Pt, with Y at 0.56 Å beneath it as cut", "Y, with 3 Rh at 1.62 Å beneath it as cut"]}, "method": {"name": "r²SCAN on a slab", "program": "dft", "known_error": "In our r²SCAN tests, work functions were 0.2 eV too low on average and up to 0.7 (37 faces of 16 crystals), and five elements' mean surface energies within 21% of measurement; compounds' are untested."}, "notes": ["The surface stress is rough: in our test on one face of a metal, it went from 0.8 to 1.9 N/m with the mesh and the thickness.", "The cut breaks 24.5 Y–Rh (3.14 Å), 12.2 Rh–Pt (2.67 Å), 12.2 Y–Pt (3.12 Å) and 12.2 Y–Y (3.27 Å) bonds per nm², for the two new faces together.", "The slab's two sides differ, so its energy and stress are their means, and any pair of numbers is in the order of the terminations.", "The slab is bare and stoichiometric. A learned potential (PET-OMat) chose its cut and starting positions, from which r²SCAN relaxed it, with its middle held. A reconstruction may have been missed, and no other thickness was tried.", "The values leave out spin–orbit coupling."], "structure": {"cell": {"a": 5.322, "c": 13.072}, "sites": [["Y", "6c", 0, 0, 0.3758], ["Rh", "9d", 0.5, 0, 0.5], ["Pt", "3a", 0, 0, 0]], "relaxed_in": "r²SCAN", "starting_structure": "a calculated one from the Alexandria database", "slab": {"atoms": 24, "thickness_A": 17.4, "surface_cell": {"a": 5.32, "b": 5.32, "gamma": 120.0}}}, "values": {"mean_surface_energy_J_per_m2": 1.92, "work_function_eV": [3.64, 2.26], "mean_tensile_surface_stress_averaged_over_directions_N_per_m": 3.0, "outer_atoms_move_out_from_slab_middle_A": [{"Pt": -0.06}, {"Y": -0.27}]}, "ground_state": {"method": "r²SCAN", "program": "dft", "energy_above_hull_meV_per_atom": 0, "magnetic_order": "none"}, "notes_on_the_results": {"notes": ["Another cut of this face gives 1.88 J/m²."]}, "run_times": {"this_property": ["The learned potential PET-OMat, first guess at the structure, which DFT may not use (6 atoms): 9 s on 4 vCPUs (AMD EPYC).", "The learned potential PET-OMat, screening and relaxations of candidate slabs, 4 runs (at most 112 atoms): from 34 s (1 face) to 2.4 min (12 faces) on 16 vCPUs, summing to 4.3 min.", "r²SCAN relaxation in a fixed cell, 8 runs (cell with vacuum): from 21 s (24 atoms, 49 k-points, 4 steps) to 3.3 min (48 atoms, 28 k-points, 5 steps) on 16 vCPUs (Intel Xeon), summing to 13 min.", "r²SCAN single point, 11 runs: from 43 s (12 atoms, 990 k-points) to 3.2 min (24 atoms, 121 k-points, cell with vacuum) on 16 vCPUs (Intel Xeon), summing to 18 min.", "r²SCAN single point, 3 runs (6 atoms): from 37 s (1,815 k-points) to 78 s (2,178 k-points) on 4 vCPUs (Intel Xeon), summing to 3.0 min.", "Together these used 9.6 vCPU-hours.", "These runs were for 8 cuts of its faces together."]}}